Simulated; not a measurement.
{"formula": "C9H8CuN4O3", "space_group": "P-1", "property": "band gap", "method": {"name": "HSE06, without phonons or spin–orbit coupling", "program": "dft", "known_error": "In our tests on nine magnetic oxides of copper, HSE06's gap was always wider than the measured one, by 1.4 eV on average."}, "notes": ["The least direct gap is taken within one spin.", "Excitations within a partly filled d shell can absorb light far below this gap.", "Coordinates of k are in the reciprocal axes of the conventional cell.", "The remaining notes are on the crystal's structure and ground state.", "r²SCAN makes azides too stable beside N₂. So an azide can seem stable though the real one would release energy by giving off N₂.", "r²SCAN+rVV10 can choose the wrong magnetic order, or give one to a crystal that really has none."], "caution": "The crystal's structure or ground state is in some doubt; see the notes after the results.", "values": {"band_gap_eV": 3.3, "gap_type": "between opposite spins", "valence_top_at": "zone-boundary point k = (0, 0.5, −0.5)", "conduction_bottom_at": "Γ", "least_direct_gap_eV": 3.4, "least_direct_gap_at": "zone-boundary point k = (0, 0.5, 0)", "sizes_of_the_largest_moments_within_atomic_spheres_μB": {"Cu": 0.72}}, "structure": {"cell": {"a": 6.203, "b": 8.555, "c": 10.511, "alpha": 101.64, "beta": 96.11, "gamma": 104.63}, "sites": [["Cu", "1a", 0, 0, 0], ["Cu", "1d", 0.5, 0, 0], ["C", "2i", 0.0516, 0.5656, 0.7395], ["C", "2i", 0.0883, 0.7368, 0.4439], ["C", "2i", 0.1258, 0.73, 0.8379], ["C", "2i", 0.1347, 0.3627, 0.5718], ["C", "2i", 0.1602, 0.8876, 0.5429], ["C", "2i", 0.1704, 0.5339, 0.2774], ["C", "2i", 0.204, 0.5131, 0.6644], ["C", "2i", 0.2416, 0.6864, 0.3676], ["C", "2i", 0.3296, 0.3144, 0.9206], ["O", "2i", 0.0286, 0.2105, 0.1235], ["O", "2i", 0.2735, 0.1377, 0.8909], ["O", "2i", 0.336, 0.794, 0.8721], ["N", "2i", 0.2164, 0.0078, 0.6259], ["N", "2i", 0.2595, 0.9682, 0.1147], ["N", "2i", 0.3018, 0.0452, 0.2284], ["N", "2i", 0.3394, 0.1151, 0.3369], ["H", "2i", 0.2482, 0.3206, 0.5104], ["H", "2i", 0.1778, 0.3569, 0.9104], ["H", "2i", 0.2474, 0.0955, 0.7949], ["H", "2i", 0.2851, 0.489, 0.2186], ["H", "2i", 0.3748, 0.5933, 0.6778], ["H", "2i", 0.4169, 0.3594, 0.022], ["H", "2i", 0.4128, 0.7661, 0.3812], ["H", "2i", 0.4419, 0.363, 0.8557]], "relaxed_in": "r²SCAN+rVV10", "starting_structure": "a measured one from the Crystallography Open Database"}, "ground_state": {"method": "r²SCAN+rVV10", "program": "dft", "energy_above_hull_meV_per_atom": 319, "band_gap_eV": 1.33, "magnetic_order": "ferromagnetic", "kind_of_order_is_decided_in_this_method": false}, "notes_on_the_results": {"notes": ["The valence top is in the majority spin, and the conduction bottom in the other.", "The remaining notes are on the crystal's structure and ground state.", "Its volume ends 7% smaller than in the measured structure from which it began. The calculation leaves out thermal and zero-point expansion.", "The magnetic order is undecided, since the lowest states are too close to rank with confidence."]}, "run_times": {"this_property": ["HSE06 single point with band energies (50 atoms, 18 k-points, bands at 7 k-points, spin-polarised): 82 s on 32 vCPUs (AMD EPYC)."]}}